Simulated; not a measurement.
{"formula": "C10H10N2", "space_group": "Fdd2", "property": "spin–orbit splittings at the band edges", "method": {"name": "r²SCAN with spin–orbit coupling", "program": "dft", "known_error": "In our tests on 11 semiconductors with no atom heavier than tellurium, r²SCAN's split-off energies were typically 5% under the measured ones (in Carrier and Wei, arXiv:cond-mat/0403409), while its gaps are usually too narrow, and its spin splittings have had only one test against measurement (Sakano et al., arXiv:1205.3005)."}, "notes": ["The bands, and so the gap, were made self-consistent with spin–orbit coupling, with no atom moved.", "Coordinates of k are in the reciprocal axes of the conventional cell.", "The remaining notes are on the crystal's structure and ground state.", "In a crystal of molecules, the gap in r²SCAN+rVV10 was typically 35 to 45% narrower than by G₀W₀ in our tests."], "structure": {"cell": {"a": 13.01, "b": 19.165, "c": 6.258}, "sites": [["C", "8a", 0, 0, 0], ["C", "8a", 0, 0, 0.2273], ["C", "16b", 0.011, 0.0644, 0.3342], ["C", "16b", 0.0202, 0.1194, 0.9887], ["C", "16b", 0.0205, 0.1238, 0.2147], ["C", "16b", 0.0273, 0.185, 0.8602], ["H", "16b", 0.0118, 0.0652, 0.5081], ["H", "16b", 0.0288, 0.1744, 0.2897], ["H", "16b", 0.0449, 0.2861, 0.3758], ["H", "16b", 0.0397, 0.1733, 0.6918], ["H", "16b", 0.0893, 0.2185, 0.9186], ["N", "16b", 0.011, 0.0596, 0.8849]], "relaxed_in": "r²SCAN+rVV10", "starting_structure": "a measured one from the Crystallography Open Database"}, "values": {"r²SCAN_gap_without_the_coupling_eV": 3.1, "r²SCAN_gap_with_the_coupling_eV": 3.11, "valence_top_at": "near k = (0.16, 0.14, 0.49)", "conduction_bottom_at": "Γ", "valence_spin_splitting_meV": 0, "conduction_spin_splitting_meV": 0, "conduction_spin_splitting_coefficient_α_eV_Å": "under 0.05"}, "ground_state": {"method": "r²SCAN+rVV10", "program": "dft", "energy_above_hull_meV_per_atom": 147, "magnetic_order": "none"}, "notes_on_the_results": {"notes": ["Without the coupling, neither edge is a threefold level that lies clear of the other bands, so no split-off energy is given.", "Spins at the valence edge: the band's two branches lie within 1 meV of each other. The edge is a valley away from the k-points at which time reversal makes them meet, so it has no linear coefficient.", "Spins at the conduction edge: the band's two branches lie within 1 meV of each other. Near Γ they have no splitting that is linear in k, or one with a coefficient under 0.05 eV Å."]}, "run_times": {"this_property": ["r²SCAN single point (44 atoms, 24 k-points): 23 s on 4 vCPUs (Intel Xeon).", "r²SCAN single point (44 atoms, 96 k-points): 14 s on 16 vCPUs (Intel Xeon).", "r²SCAN single point with band energies, 3 runs (44 atoms, 24 k-points): from 6 s (bands at 46 k-points) to 15 s (bands at 20 k-points) on 16 vCPUs, summing to 30 s.", "r²SCAN+SOC single point with band energies (44 atoms, 24 k-points, with a search for the band edges over many further k-points): 32 s on 16 vCPUs (AMD EPYC).", "Together these used 22 vCPU-minutes."]}}